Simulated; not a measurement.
{"formula": "CdSnO3", "space_group": "R-3", "property": "surface energy and band edges", "of": {"face": "(1 0 -1 4)", "termination": "O, with 2 O at 0.70 Å beneath it as cut"}, "method": {"name": "r²SCAN on a slab, with HSE06 for the band edges that are marked so", "program": "dft", "known_error": "In our tests on ten faces, ionisation energies were on average 0.4 eV off in HSE06 and 0.8 in r²SCAN, and up to 1.1 and 1.7 too low (MgO), and seven faces' affinities 0.3 and 0.4 eV off on average, and up to 0.9 and 1.2; the surface energy is untested."}, "notes": ["The band edges are the crystal's own, and leave out the face's states in the gap.", "The cut breaks 13.6 Cd–O (2.23 to 2.46 Å) and 4.5 Sn–O (2.11 Å) bonds per nm², for the two new faces together.", "The slab is bare and stoichiometric. A learned potential (PET-OMat) chose its cut and starting positions, from which r²SCAN relaxed it, with its middle held. A reconstruction may have been missed.", "The values leave out spin–orbit coupling.", "The remaining notes are on the crystal's structure and ground state.", "The gap of an oxide of Zn, Cd, In or tetravalent Sn in r²SCAN is often half the real one."], "values": {"surface_energy_J_per_m2": 1.08, "ionisation_energy_eV": 7.46, "electron_affinity_eV": 5.66, "ionisation_energy_hse06_eV": 8.19, "electron_affinity_hse06_eV": 5.4, "gap_at_face_eV": 1.34, "filled_surface_states_above_valence_top_eV": 0.46, "tensile_surface_stress_averaged_over_directions_N_per_m": 2.0, "outer_atoms_move_out_from_slab_middle_A": {"O": -0.05}}, "structure": {"cell": {"a": 5.476, "c": 15.021}, "sites": [["Cd", "6c", 0, 0, 0.1343], ["Sn", "6c", 0, 0, 0.3458], ["O", "18f", 0.0202, 0.3847, 0.9235]], "relaxed_in": "r²SCAN", "starting_structure": "a calculated one from the Materials Project", "slab": {"atoms": 60, "thickness_A": 17.7, "surface_cell": {"a": 5.48, "b": 8.07, "gamma": 90.0}}}, "ground_state": {"method": "r²SCAN", "program": "dft", "energy_above_hull_meV_per_atom": 1, "magnetic_order": "none"}, "run_times": {"this_property": ["The learned potential PET-OMat, first guess at the structure, which DFT may not use (10 atoms): 12 s on 4 vCPUs (AMD EPYC).", "The learned potential PET-OMat, screening and relaxations of candidate slabs, 3 runs (at most 128 atoms): from 42 s (1 face) to 5.6 min (14 faces) on 16 vCPUs (AMD EPYC), summing to 7.2 min.", "r²SCAN relaxation in a fixed cell (30 atoms, 9 k-points, cell with vacuum, 3 steps): 11 s on 4 vCPUs (Intel Xeon 6975P-C).", "r²SCAN single point, 4 runs: from 5 s (10 atoms, 80 k-points) to 35 s (30 atoms, 16 k-points, cell with vacuum) on 4 vCPUs, summing to 74 s.", "r²SCAN relaxation in a fixed cell, 5 runs (cell with vacuum): from 13 s (30 atoms, 9 k-points, 5 steps) to 29 s (60 atoms, 6 k-points, 5 steps) on 16 vCPUs (Intel Xeon), summing to 1.8 min.", "r²SCAN single point, 3 runs (cell with vacuum): from 26 s (40 atoms, 16 k-points) to 46 s (30 atoms, 9 k-points) on 4 vCPUs (Intel Xeon), summing to 1.7 min.", "r²SCAN single point, 5 runs (cell with vacuum): from 14 s (40 atoms, 6 k-points) to 41 s (60 atoms, 12 k-points) on 16 vCPUs, summing to 1.9 min.", "r²SCAN single point with band energies, 3 runs (cell with vacuum): from 19 s (40 atoms, 16 k-points, bands at 14 k-points) to 76 s (60 atoms, 12 k-points, bands at 29 k-points) on 16 vCPUs (Intel Xeon), summing to 2.3 min.", "r²SCAN single point with band energies, 2 runs (10 atoms, bands at 1 k-point): 6 s (81 k-points) and 6 s (4×4×4 k-mesh) on 4 vCPUs (Intel Xeon).", "HSE06 single point with band energies (10 atoms, 81 k-points, bands at 2 k-points): 20 s on 16 vCPUs (Intel Xeon).", "HSE06 single point, 3 runs (cell with vacuum): from 38 s (30 atoms, 9 k-points) to 57 s (40 atoms, 6 k-points) on 16 vCPUs (Intel Xeon), summing to 2.4 min.", "Together these used 4.5 vCPU-hours.", "These runs were for 3 cuts of its faces together."]}}